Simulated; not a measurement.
{"formula": "Sr2ScInTe5", "space_group": "Cmc2_1", "property": "band gap under pressure", "method": {"name": "r²SCAN+rVV10, from cells of slightly less and more volume with the shape and atoms relaxed, at 0 K", "program": "dft", "known_error": "In our tests of r²SCAN on nine mostly stiff crystals without moments, the gap's dE/d ln V was on average 1.0 eV from the measured one and its dE/dP 7 meV per GPa, though a soft crystal's error per GPa can be many times that."}, "notes": ["The slopes leave out spin–orbit coupling, which can change them.", "The remaining notes are on the crystal's structure and ground state.", "Without spin–orbit coupling, a narrow gap in r²SCAN+rVV10 of a compound of Sb, Te, Hg or Tl can be too wide as well as too narrow.", "With spin–orbit coupling a gap in r²SCAN+rVV10 is usually too narrow, so it needn't be nearer the real one than the gap without."], "caution": "Some of these results are doubtful; see the notes after them.", "values": {"gap_slope_with_pressure_meV_per_GPa": -12.2, "gap_slope_with_log_volume_eV": 0.43, "least_direct_gap_slope_with_log_volume_eV": -1.06, "hydrostatic_bulk_modulus_GPa": 35.6}, "structure": {"cell": {"a": 4.373, "b": 19.558, "c": 13.85}, "sites": [["Sr", "4a", 0, 0.1176, 0], ["Sr", "4a", 0, 0.1326, 0.3646], ["Sc", "4a", 0, 0.2113, 0.6581], ["In", "4a", 0, 0.4434, 0.2416], ["Te", "4a", 0, 0.0531, 0.6191], ["Te", "4a", 0, 0.2879, 0.0173], ["Te", "4a", 0, 0.3057, 0.3093], ["Te", "4a", 0, 0.3569, 0.6787], ["Te", "4a", 0, 0.495, 0.9165]], "relaxed_in": "r²SCAN+rVV10", "starting_structure": "a calculated one from the Alexandria database"}, "ground_state": {"method": "r²SCAN+rVV10", "program": "dft", "energy_above_hull_meV_per_atom": 27, "band_gap_eV": 1.15, "band_gap_with_spin_orbit_eV": 0.95, "magnetic_order": "none"}, "notes_on_the_results": {"notes": ["With 2% less and more volume (steps of 0.02 in ln V), and the shape and atoms relaxed, the pressure changes by +0.74 and −0.68 GPa, which is a bulk modulus of 35.6 GPa. Each 1% of volume changes a by 0.26%, b by 0.39% and c by 0.35%.", "The r²SCAN+rVV10 gap changes by −12 meV when squeezed and by +5 meV when stretched, so dE/d ln V is 0.43 eV and dE/dP is −12.2 meV per GPa. The two sides differ, so that slope is rough.", "The least direct gap changes by +20 meV when squeezed and by −22 meV when stretched, so its dE/d ln V is −1.06 eV and its dE/dP is 29.7 meV per GPa.", "A slope of under 1 eV in the volume is within the method's error, so even its sign is unsure."]}, "run_times": {"this_property": ["r²SCAN+rVV10 relaxation in a fixed cell, 6 runs (18 atoms, 80 k-points): from 30 s (1 step) to 2.5 min (6 steps) on 16 vCPUs, summing to 7.6 min.", "r²SCAN+rVV10 single point with band energies, 3 runs (18 atoms, 20 k-points, bands at 21 k-points): 12 to 16 s each on 16 vCPUs (AMD EPYC), summing to 43 s.", "Together these used 2.2 vCPU-hours."]}}